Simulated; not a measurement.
{"formula": "SbPO4", "space_group": "P2_1/m", "property": "lattice thermal conductivity", "of": {"temperature_K": 300}, "method": {"name": "harmonic phonons by finite displacements in r²SCAN+rVV10", "program": "Our DFT code for the forces and phonopy 4.13 for the interpolation, with our own scripts for the force constants and sums", "known_error": "In our tests of r²SCAN, 11 of 136 crystals with a measured structure had an imaginary mode, and in 7 crystals whose lowest mode was at 20i to 73i cm⁻¹, VASP's lay within 9 cm⁻¹ of it."}, "notes": ["Wavevectors q are in the reciprocal axes of the conventional cell.", "The values leave out spin–orbit coupling.", "The remaining notes are on the crystal's structure and ground state.", "The gap in r²SCAN+rVV10 is typically 20 to 30% too narrow, by our tests."], "caution": "Some of these results are doubtful; see the notes after them.", "values": {"conductivity_W_per_m_K": null}, "structure": {"cell": {"a": 4.728, "b": 6.761, "c": 5.069, "beta": 94.91}, "sites": [["Sb", "2e", 0.2044, 0.25, 0.1733], ["P", "2e", 0.7227, 0.25, 0.6083], ["O", "2e", 0.3948, 0.25, 0.5523], ["O", "2e", 0.8277, 0.25, 0.3251], ["O", "4f", 0.1758, 0.5698, 0.2301]], "relaxed_in": "r²SCAN+rVV10", "starting_structure": "a calculated one from the Materials Project"}, "ground_state": {"method": "r²SCAN+rVV10", "program": "our DFT code", "energy_above_hull_meV_per_atom": 0, "magnetic_order": "none"}, "notes_on_the_results": {"notes": ["No conductivity was calculated, since the Boltzmann equation needs every phonon to be real.", "There are imaginary modes at 1 of the 8 wavevectors that were calculated. The lowest calculated mode is 43i cm⁻¹ at q = (1/2, 0, 1/2). It has 94% of its kinetic energy on O. O moves furthest. So the crystal would distort at 0 K, unless zero-point motion prevents it. Heat can make such a structure stable, which harmonic phonons can't show."]}, "run_times": {"this_property": ["Our DFT code, r²SCAN+rVV10 single point, 23 runs (12 atoms, 64 k-points): 10 to 20 s each on 4 vCPUs (AMD EPYC), summing to 4.8 min.", "Our DFT code, r²SCAN+rVV10 single point, 69 runs (24 atoms, 32 k-points): 8 to 15 s each on 16 vCPUs (AMD EPYC), summing to 12 min.", "Our DFT code, r²SCAN DFPT permittivity and Born charges with their ground state (12 atoms, 60 k-points, further k-points of its own for the field's response): 14 s on 16 vCPUs (AMD EPYC).", "phonopy, phonon spectrum and thermal properties from given force constants (12 atoms): 5 s on 4 vCPUs (AMD EPYC).", "phonopy, phonon density of states from given force constants (12 atoms): 3 s on 4 vCPUs (AMD EPYC).", "Together these used 3.5 vCPU-hours."]}}